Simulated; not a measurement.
{"formula": "Tl4PuO5", "space_group": "I4/m", "property": "relaxed structure and formation energy", "method": {"name": "r²SCAN", "program": "dft", "known_error": "On compounds of Pa to Cm in our tests, with or without rVV10, it missed over 50 measured formation enthalpies by 0.07 to 0.08 eV per atom and 147 volumes by 2.2% on average."}, "notes": ["A learned potential took the relaxation's first steps, and DFT finished it. No distortion of lower symmetry was looked for, except any that an order of spins or orbitals brings, so the crystal may be unstable against one.", "The values with spin–orbit coupling rest on a further run, with no atom moved and the spins started along c. All the others leave it out. With Pa to Cm we haven't tested the coupling's effect on the formation energy against measurement, and it can differ much between functionals and between programs.", "The hull is built from a list of measured and predicted phases of these elements, in the same method. Most of those were relaxed by a learned potential and then loosely by DFT, which in a few left the potential's cell as it was.", "In our tests the cohesive energies of Th to Cm missed by up to 1 eV per atom.", "Without spin–orbit coupling, which lowers free atoms of Tl, Pb, Bi and Po, the cohesive energy is too high.", "The density takes Pu's mass number as 244.", "A label such as O1 counts that element's sites, in the structure's order.", "The formation energy is relative to hcp Tl, distorted δ-Pu (not its usual form, antiferromagnetic in r²SCAN, unlike the real metal) and O₂ molecules.", "Our list of phases has no other structure of this formula, so none was compared.", "A partly filled 5f shell has several states in r²SCAN, and a calculation can end in one that is up to 0.1 eV per atom above the lowest, with another gap and another ranking of the magnetic orders.", "The moments on plutonium are the spins alone, without the orbital moment, which opposes the spin and is usually as large or larger. The real moments on plutonium, and their order, may be quite different, or they may vanish.", "Plutonium has no stable isotope, so this crystal is radioactive.", "Its gap is called direct or indirect in the zone of the magnetic cell, which is twice as large as the crystal's primitive cell and folds its bands. r²SCAN puts the filled 5f levels of plutonium too high and the empty ones too low, so the real gap may be much wider than r²SCAN's, as it was by 1.5 to 2 eV in our tests of three dioxides.", "r²SCAN can choose the wrong magnetic order, or give one to a crystal that really has none."], "caution": "Some of these results are doubtful; see the notes after them.", "structure": {"cell": {"a": 9.277, "c": 4.469}, "sites": [["Tl", "8h", 0.2017, 0.4165, 0], ["Pu", "2a", 0, 0, 0], ["O", "2b", 0, 0, 0.5], ["O", "8h", 0.1446, 0.8388, 0]], "relaxed_in": "r²SCAN", "before_relaxation": {"source": "a calculated one from the Alexandria database", "space_group": "I4/m", "cell": {"a": 9.67, "c": 4.344}, "sites": [["Tl", "8h", 0.1994, 0.4072, 0], ["Pu", "2a", 0, 0, 0], ["O", "2b", 0, 0, 0.5], ["O", "8h", 0.143, 0.8437, 0]]}}, "values": {"formation_energy_eV_per_atom": -1.549, "energy_above_hull_meV_per_atom": 34, "cohesive_energy_eV_per_atom": 4.13, "band_gap_eV": 0.8, "gap_is_direct": false, "least_direct_gap_eV": 0.84, "density_g_per_cm3": 9.86, "volume_Å3_per_atom": 19.23, "magnetic_order": "antiferromagnetic", "kind_of_order_is_decided_in_this_method": true, "net_moment_μB_per_formula_unit": 0.0, "formation_energy_with_spin_orbit_eV_per_atom": -1.537, "band_gap_with_spin_orbit_eV": 0.71, "dimensions_of_bonding": 3, "is_polar": false, "nearest_neighbours_Å": {"Pu–O": 2.01, "Tl–O": 2.55}, "neighbours": {"Tl": "4 O (1 at 2.55, 2 at 2.63 and 1 at 2.87 Å) [TlO₄, all to one side, with angles of 66, 82, 114 and 116°]", "Pu": "6 O (4 at 2.01 and 2 at 2.23 Å) [PuO₆ octahedron, uneven bonds]", "O1": "2 Pu at 2.23 Å (180° apart) and 4 Tl at 2.87 Å", "O2": "1 Pu at 2.01 Å and 3 Tl (1 at 2.55 and 2 at 2.63 Å)"}, "shortest_distances_of_other_pairs_Å": {"Tl–Tl": 3.63, "Tl–Pu": 3.64}, "lowest_mixture_of_other_formulas": [{"formula": "Tl4O3", "space_group": "P2_1/m", "share_of_atoms": 0.7, "formation_energy_eV_per_atom": -0.727, "structure_is_from": "the Materials Project"}, {"formula": "PuO2", "space_group": "Fm-3m", "share_of_atoms": 0.3, "formation_energy_eV_per_atom": -3.581, "structure_is_from": "the Materials Project"}], "energy_above_that_mixture_meV_per_atom": 34}, "notes_on_the_results": {"notes": ["Through its 4 O, Tl shares edges with 2 Tl and 2 Pu, and corners with 5 Tl (Tl–O–Tl 90 to 180°) and 1 Pu. Through its 6 O, Pu shares edges with 8 Tl, and corners with 4 Tl and 2 Pu (Pu–O–Pu 180°).", "In its magnetic order, a distortion strains the crystal by up to 0.4% and shifts atoms by up to 0.01 Å, which is averaged out in the structure that is given.", "Spin–orbit coupling changes the gap by at most a third, and on average narrows the direct gaps by under a third of the least one, so the bands are taken not to be inverted by it."]}, "run_times": {"relaxation_and_ground_state": ["The learned potential PET-OMat, first guess at the structure, which DFT may not use (10 atoms): 14 s on 4 vCPUs (AMD EPYC).", "r²SCAN single point, 4 runs (10 atoms): from 12 s (160 k-points, light settings) to 48 s (192 k-points, spin-polarised, light settings) on 4 vCPUs (Intel Xeon), summing to 2.1 min.", "r²SCAN single point, 17 runs (spin-polarised): from 11 s (20 atoms, 80 k-points, light settings) to 2.5 min (20 atoms, 96 k-points, light settings) on 16 vCPUs, summing to 17 min.", "r²SCAN relaxation, 2 runs (spin-polarised, 10 steps): 68 s (10 atoms, 192 k-points) and 5.2 min (20 atoms, 60 k-points) on 16 vCPUs.", "r²SCAN single point with band energies, 3 runs (20 atoms, spin-polarised): from 28 s (112 k-points, bands at 37 k-points) to 97 s (112 k-points, bands at 185 k-points) on 16 vCPUs, summing to 2.8 min.", "r²SCAN+SOC single point with band energies, 2 runs (20 atoms, 36 k-points): 4.8 min (bands at 12 k-points) and 55 min (with a search for the band edges over many further k-points) on 16 vCPUs (Intel Xeon).", "Together these used 23 vCPU-hours."]}}